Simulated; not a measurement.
{"material": "amorphous MgAl₂O₄", "defect": "Nb in place of Al", "method": "These results are calculated by density functional theory, in the hybrid HSE06 unless a key names another functional. The film is modelled by 6 periodic cells, with no surface, which were chosen from 8 for a low energy and a wide gap. First the learned potential PET-MAD-S 1.6 quenched them from the melt at about 60 K/ps, with springs to keep hot anions from pairing. r²SCAN then aged each by keeping whichever of over 100 local disturbances lowered it, and r²SCAN+rVV10 relaxed it to zero stress. Plain r²SCAN then relaxed its atoms once more. Each site is a random Al atom of a cell. The film only relaxes about the defect, and isn't melted or annealed with it, so an impurity that was there during growth may be bonded otherwise. Our plane-wave PAW DFT code relaxed each charge at fixed volume and spin, first in r²SCAN (500 eV) from distorted starts and from the neighbouring charges' structures, and then in HSE06 (450 eV) from the best of those, at the k-point (¼, ¼, ¼), with Γ too for the band edges. Spin–orbit coupling and zero-point motion are left out. Charged cells have Kumagai and Oba's correction, and vertical levels that of Gake et al., both in our own code, with the film's dielectric constants from perturbation theory in r²SCAN, at Γ in one to three of its cells.", "known_error": "In our tests, mostly on vacancies, H and main-group guests in oxides and nitrides, a site's thermodynamic level in HSE06 moved by 0.05 eV in VASP at the same structures (root mean square), by 0.2 in a cell four times as large, and by 0.2 with 60% more starts, which moved a mean of six sites by 0.1. Most hardly moved, and a few by 1 eV or more. Those starts moved HSE06's vertical levels by 0.4 eV, and formation energies in both HSE06 and r²SCAN by 0.2, apart from two sites in Si₃N₄. Where we compared them, HSE06's gaps of such cells lay from about 1.5 eV under measured ones (SiO₂ and AlN) to about 1 over (Nb₂O₅), so whether a level near an edge is in a real film's gap isn't settled.", "check_against_measurements": "In HSE06, eleven vertical levels in amorphous oxides were 0.9 eV from measured absorption, photoemission and detrapping energies (root mean square), which misses our bar of 0.6, though an absorption also has the attraction that these leave out. The error in a change was 1.2 eV, against 2.1 for predicting none. HSE06's thermodynamic levels in two silicate glasses failed against redox potentials in melts: under 80% of pairs were in order, and changes were worse than predicting none. A melt compensates each charge and these cells don't, and the errors follow the defect's charge, by about 1 eV for each unit.", "definitions": "A level is the Fermi level at which two relaxed charges are equal in energy, whatever barrier lies between them. A vertical level keeps the atoms of its first charge, and has no attraction between electron and hole. Each method's edges are its own highest filled and lowest empty levels of the same cell with nothing added. They can be tail states, and they and the film's own traps can lie on the miscoordinated atoms that a fast quench leaves. U is the level at which a charge gains an electron less that at which it loses one. It is given only at sites where every carrier is on or beside the defect, and the spin on the Nb changes in both steps with no bond between anions made or broken, so its mean needn't be the difference of the mean levels. A carrier counts as spread if under about half of it lies in a sphere of 15 atoms' volume. So small a cell can't hold a shallow, hydrogen-like state. A state with no unpaired electron is spin-restricted. Each method has its own state of each charge, which is the lowest that it found, except that one with a spread carrier has to be 0.7 eV lower to count, and one with a carrier trapped elsewhere 0.5 eV. Charges that weren't tried can be lower, as the film itself can trap further carriers. A bond is any contact within 0.45 Å of the covalent radii's sum that no third atom bridges at over 80°. Formation energies have the Fermi level at the method's own valence edge, and exchange atoms with bcc Nb and fcc Al. They leave out what the glass itself gained, where undoing the defect shows a gain. If the Nb held all the change, its formal valence would be the charge plus 3. An atom's spin or share is that in its Voronoi cell.", "charges_tried": ["+2", "+1", "0", "−1"], "site": "5 of 6", "place_angstrom": [8.89, 7.08, 4.88], "bonds_of_the_Al_that_was_there_in_r2scan": "O at 1.70, O at 1.74, O at 1.80, O at 1.82 Å", "the_host_cells_atoms_by_number_of_bonds_in_r2scan": {"Al": {"4": 20, "5": 8, "6": 2}, "Mg": {"4": 2, "5": 10, "6": 3}, "O": {"2": 1, "3": 31, "4": 27, "5": 1}}, "structure_before_relaxing_made_from_the_r2scan_host": {"lattice_angstrom": [[10.273, 0.013, -0.194], [0.013, 10.474, -0.125], [-0.193, -0.126, 10.671]], "positions_angstrom": {"Al1": [0.0, 4.63, 5.77], "Al2": [-0.74, 8.29, 9.81], "Al3": [2.14, 2.19, 1.51], "Al4": [6.26, 0.18, 3.02], "Al5": [10.37, 5.87, 7.88], "Al6": [6.32, 7.61, 3.11], "Al7": [8.72, 0.2, 7.76], "Al8": [4.37, 4.16, 2.86], "Al9": [6.76, 8.3, 8.39], "Al10": [1.55, 3.83, 8.98], "Al11": [5.76, 2.62, 5.35], "Al12": [2.84, 1.79, 7.32], "Al13": [0.47, 4.34, 3.22], "Al14": [10.03, 9.59, 5.13], "Al15": [5.67, 7.75, 0.19], "Al16": [7.42, 4.69, 3.81], "Al17": [0.39, 2.0, 6.72], "Al18": [4.22, 7.07, 7.0], "Al19": [1.99, 5.23, 0.73], "Al20": [1.87, 9.85, 3.3], "Al21": [3.37, 7.09, 2.07], "Al22": [8.21, 9.26, 1.19], "Al23": [4.04, 2.25, 9.88], "Al24": [7.39, 5.6, 9.56], "Al25": [3.21, 9.49, 5.88], "Al26": [6.65, 3.67, 0.79], "Al27": [2.37, 7.4, 9.91], "Al28": [8.36, 1.2, 10.35], "Al29": [5.61, 0.79, 7.33], "Mg30": [6.28, 5.41, 6.61], "Mg31": [3.41, 10.07, 0.82], "Mg32": [1.05, 0.64, 9.88], "Mg33": [7.96, 3.09, 7.39], "Mg34": [3.9, 9.6, 8.66], "Mg35": [5.98, 0.21, 10.63], "Mg36": [9.9, 3.89, 0.16], "Mg37": [1.71, 7.2, 4.77], "Mg38": [6.58, 9.02, 5.76], "Mg39": [1.33, 8.95, 7.93], "Mg40": [2.93, 4.34, 5.94], "Mg41": [3.59, 1.8, 4.21], "Mg42": [4.37, 4.91, 9.1], "Mg43": [9.98, 1.05, 2.37], "Mg44": [0.39, 7.25, 2.09], "O45": [5.7, 1.5, 4.0], "O46": [10.15, 7.26, 3.76], "O47": [1.33, 4.84, 7.26], "O48": [9.46, 6.09, 6.3], "O49": [1.82, 7.02, 0.8], "O50": [4.99, 0.96, 9.04], "O51": [2.54, 5.44, 9.72], "O52": [7.84, 9.97, 10.31], "O53": [6.24, 9.16, 3.88], "O54": [4.87, 9.74, 6.64], "O55": [8.09, 7.31, 9.12], "O56": [8.47, 1.66, 8.68], "O57": [9.7, 8.46, 0.71], "O58": [0.56, 7.33, 8.94], "O59": [0.38, 5.21, 1.72], "O60": [7.21, 9.8, 7.57], "O61": [4.3, 3.75, 4.61], "O62": [-0.16, 4.63, 9.3], "O63": [9.19, 4.47, 3.9], "O64": [2.23, 8.13, 3.03], "O65": [3.18, 5.26, 2.06], "O66": [3.04, 1.4, 0.02], "O67": [9.75, 0.51, 6.35], "O68": [9.53, 3.25, 6.27], "O69": [-0.35, 9.75, 8.82], "O70": [7.2, 2.04, 0.5], "O71": [3.58, 2.65, 2.39], "O72": [1.2, 8.77, 5.97], "O73": [5.58, 8.85, 9.58], "O74": [4.86, 6.79, 2.92], "O75": [3.26, 3.12, 8.54], "O76": [2.59, 0.02, 7.49], "O77": [5.27, 10.39, 1.46], "O78": [1.7, 3.54, 0.2], "O79": [7.38, 6.5, 4.08], "O80": [0.81, 2.7, 2.74], "O81": [6.86, 1.73, 6.55], "O82": [6.26, 4.2, 2.49], "O83": [1.39, 5.01, 4.65], "O84": [1.92, 0.38, 2.01], "O85": [6.06, 7.38, 7.02], "O86": [0.24, 10.21, 3.8], "O87": [3.47, 7.71, 5.59], "O88": [10.11, 1.62, 0.37], "O89": [4.01, 7.94, 0.6], "O90": [4.95, 3.56, 10.54], "O91": [1.08, 2.06, 8.36], "O92": [7.18, 4.68, 8.12], "O93": [6.96, 7.98, 1.43], "O94": [2.16, 9.3, 9.86], "O95": [4.42, 1.91, 6.47], "O96": [6.82, 4.07, 5.32], "O97": [4.34, 5.33, 7.08], "O98": [3.04, -0.04, 4.55], "O99": [5.75, 6.18, 9.93], "O100": [3.27, 7.72, 8.31], "O101": [1.92, 2.39, 5.91], "O102": [8.03, 0.1, 2.45], "O103": [8.56, 8.67, 5.49], "O104": [8.01, 4.65, 0.22], "Nb105": [8.89, 7.08, 4.88]}}, "gap_in_hse06_ev": 5.15, "gap_in_r2scan_ev": 4.05, "levels": [{"charges": "+2/+1", "above_valence_edge_in_hse06_ev": 2.88, "below_conduction_edge_in_hse06_ev": 2.26, "above_valence_edge_in_r2scan_ev": 2.08}, {"charges": "+1/0", "above_valence_edge_in_hse06_ev": 3.92, "below_conduction_edge_in_hse06_ev": 1.22, "above_valence_edge_in_r2scan_ev": 3.02}, {"charges": "0/−1", "above_valence_edge_in_hse06_ev": 4.64, "below_conduction_edge_in_hse06_ev": 0.51, "above_valence_edge_in_r2scan_ev": 3.75}], "vertical_levels": [{"from_charge": "+2", "to_charge": "+1", "above_valence_edge_in_hse06_ev": 4.19, "below_conduction_edge_in_hse06_ev": 0.96}, {"from_charge": "+1", "to_charge": "+2", "above_valence_edge_in_hse06_ev": 1.53, "below_conduction_edge_in_hse06_ev": 3.61}, {"from_charge": "+1", "to_charge": "0", "above_valence_edge_in_hse06_ev": 5.53, "below_conduction_edge_in_hse06_ev": -0.38, "notes_on_hse06": ["Here it lies within the conduction band."]}, {"from_charge": "0", "to_charge": "+1", "above_valence_edge_in_hse06_ev": 2.39, "below_conduction_edge_in_hse06_ev": 2.76}, {"from_charge": "−1", "to_charge": "0", "above_valence_edge_in_hse06_ev": 3.06, "below_conduction_edge_in_hse06_ev": 2.09}], "u_by_charge_in_hse06_ev": {"+1": 1.04, "0": 0.72}, "states_in_hse06": [{"charge": "+2", "unpaired_electrons": 0, "lowest_of_the_charges_tried_at_fermi_levels": "below 2.88 eV", "formation_energy_in_r2scan_ev": -1.2, "correction_included_in_hse06_ev": 1.24, "bonds_of_the_added_Nb": "O at 1.75, O at 1.85, O at 1.93, O at 1.95, O at 2.40, O at 2.49 Å", "unpaired_electrons_tried_in_either_method": [0], "starts": {"HSE06": 2, "r²SCAN": 8}, "largest_force_ev_per_angstrom": 0.013, "relaxed_positions_of_atoms_that_moved_over_0.15_angstrom": {"Al1": [0.17, 4.5, 5.94], "Al5": [10.47, 5.82, 8.02], "Al7": [8.79, 0.11, 7.89], "Al25": [3.52, 9.66, 5.82], "Al29": [5.5, 1.0, 7.35], "Mg44": [0.45, 7.25, 1.92], "O46": [10.19, 7.19, 3.56], "O48": [9.5, 5.96, 6.44], "O54": [5.03, 9.86, 6.69], "O60": [7.48, 9.55, 7.47], "O63": [9.15, 4.73, 3.96], "O72": [0.63, 8.26, 6.01], "O74": [4.79, 6.84, 3.05], "O76": [2.57, -0.08, 7.33], "O81": [6.76, 1.86, 6.6], "O87": [3.41, 7.9, 5.69], "O103": [8.44, 8.68, 5.12], "Nb105": [9.03, 6.95, 4.85]}}, {"charge": "+1", "unpaired_electrons": 1, "carriers": "on or beside the defect", "lowest_of_the_charges_tried_at_fermi_levels": "above 2.88 eV and below 3.92 eV", "formation_energy_in_r2scan_ev": 0.88, "correction_included_in_hse06_ev": 0.4, "bonds_of_the_added_Nb": "O at 1.79, O at 1.93, O at 2.00, O at 2.02, O at 2.50, O at 2.50 Å", "atoms_with_most_spin": [{"atom": "Nb105", "spin": 0.73}], "unpaired_electrons_tried_in_either_method": [1], "starts": {"HSE06": 1, "r²SCAN": 12}, "largest_force_ev_per_angstrom": 0.035, "relaxed_positions_of_atoms_that_moved_over_0.15_angstrom": {"Al1": [0.07, 4.61, 5.9], "Al5": [10.45, 5.82, 8.02], "Al25": [3.49, 9.63, 5.81], "Mg44": [0.4, 7.23, 1.91], "O46": [10.02, 7.37, 3.47], "O48": [9.39, 5.95, 6.56], "O63": [9.19, 4.69, 3.99], "O72": [0.67, 8.3, 6.01], "O76": [2.57, -0.08, 7.34], "O87": [3.39, 7.87, 5.67], "O103": [8.44, 8.82, 5.3]}}, {"charge": "0", "unpaired_electrons": 2, "carriers": "on or beside the defect", "lowest_of_the_charges_tried_at_fermi_levels": "above 3.92 eV and below 4.64 eV", "formation_energy_in_r2scan_ev": 3.9, "bonds_of_the_added_Nb": "O at 1.94, O at 1.98, O at 2.08, O at 2.16, O at 2.46, O at 2.46 Å", "atoms_with_most_spin": [{"atom": "Nb105", "spin": 1.44}], "other_minima": [{"uncorrected_energy_over_this_in_hse06_ev": 0.13, "unpaired_electrons": 0}, {"uncorrected_energy_over_this_in_hse06_ev": 0.43, "unpaired_electrons": 2}], "unpaired_electrons_tried_in_either_method": [0, 2], "starts": {"HSE06": 4, "r²SCAN": 18}, "largest_force_ev_per_angstrom": 0.051, "relaxed_positions_of_atoms_that_moved_over_0.15_angstrom": {"Al1": [0.13, 4.71, 5.94], "Al2": [-0.97, 8.59, 9.83], "Al3": [1.99, 2.15, 1.48], "Al5": [10.48, 5.9, 8.04], "Al6": [6.06, 7.6, 3.2], "Al14": [9.91, 9.68, 5.11], "Al22": [8.35, 8.78, 1.8], "Al25": [3.44, 9.64, 5.85], "Mg35": [6.17, 0.13, 10.7], "Mg37": [1.86, 7.15, 4.83], "Mg39": [1.26, 8.85, 7.78], "Mg43": [9.85, 0.99, 2.28], "Mg44": [0.33, 7.23, 1.95], "O46": [9.1, 7.67, 2.95], "O48": [9.5, 6.02, 6.55], "O52": [7.98, 9.97, 10.03], "O56": [8.56, 1.77, 8.62], "O63": [9.13, 4.83, 3.92], "O64": [1.95, 8.04, 3.08], "O69": [-0.28, 9.8, 8.68], "O70": [7.37, 2.04, 0.51], "O71": [3.39, 2.64, 2.43], "O72": [0.65, 8.34, 5.86], "O74": [4.51, 6.97, 3.25], "O79": [7.01, 6.47, 4.21], "O80": [0.59, 2.7, 2.74], "O87": [3.37, 7.88, 5.77], "O93": [6.78, 7.9, 1.54], "O103": [8.4, 8.87, 5.43]}}, {"charge": "−1", "unpaired_electrons": 1, "carriers": "on or beside the defect", "lowest_of_the_charges_tried_at_fermi_levels": "above 4.64 eV", "formation_energy_in_r2scan_ev": 7.66, "correction_included_in_hse06_ev": -0.01, "bonds_of_the_added_Nb": "O at 1.95, O at 1.99, O at 2.05, O at 2.15, O at 2.43, Mg at 3.08 Å", "atoms_with_most_spin": [{"atom": "Nb105", "spin": 0.78}], "other_minima": [{"uncorrected_energy_over_this_in_hse06_ev": 0.26, "unpaired_electrons": 3}], "unpaired_electrons_tried_in_either_method": [1, 3], "starts": {"HSE06": 3, "r²SCAN": 18}, "largest_force_ev_per_angstrom": 0.026, "relaxed_positions_of_atoms_that_moved_over_0.15_angstrom": {"Al1": [0.16, 4.85, 5.9], "Al2": [-0.95, 8.58, 9.83], "Al3": [1.99, 2.14, 1.49], "Al5": [10.41, 5.94, 8.06], "Al6": [6.16, 7.61, 3.12], "Al22": [8.36, 8.83, 1.76], "Al28": [8.46, 1.16, 10.22], "Mg33": [7.98, 3.17, 7.25], "Mg35": [6.16, 0.1, 10.7], "Mg43": [9.87, 0.94, 2.24], "O46": [8.99, 7.72, 2.96], "O48": [9.4, 6.1, 6.6], "O52": [7.97, 9.93, 10.02], "O63": [9.1, 4.78, 3.89], "O64": [1.97, 8.06, 3.08], "O67": [9.75, 0.67, 6.28], "O68": [9.62, 3.39, 6.17], "O69": [-0.32, 9.83, 8.66], "O70": [7.35, 2.01, 0.46], "O71": [3.38, 2.62, 2.46], "O74": [4.58, 7.08, 3.1], "O79": [7.0, 6.38, 4.07], "O80": [0.56, 2.67, 2.69], "O83": [1.45, 4.85, 4.63], "O88": [10.21, 1.54, 0.27], "O93": [6.8, 7.94, 1.44], "O103": [8.65, 8.77, 5.63]}}]}